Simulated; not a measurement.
{"formula": "Cs3GdO3", "space_group": "C2/m", "property": "relaxed structure and formation energy", "method": {"name": "r²SCAN+rVV10", "program": "dft"}, "notes": ["A learned potential took the relaxation's first steps, and DFT finished it. No distortion of lower symmetry was looked for, except any that an order of spins or orbitals brings, so the crystal may be unstable against one.", "The hull is built from a list of measured and predicted phases of these elements, in the same method. Most of those were relaxed by a learned potential and then loosely by DFT, which in a few left the potential's cell as it was.", "A label such as Cs1 counts that element's sites, in the structure's order.", "The formation energy is relative to bcc Cs, ferromagnetic hcp Gd and O₂ molecules.", "The gap in r²SCAN+rVV10 is typically 20 to 30% too narrow, by our tests.", "r²SCAN+rVV10 can choose the wrong magnetic order, or give one to a crystal that really has none."], "structure": {"cell": {"a": 7.951, "b": 12.556, "c": 7.562, "beta": 100.7}, "sites": [["Cs", "4g", 0, 0.2062, 0], ["Cs", "4h", 0, 0.262, 0.5], ["Cs", "4i", 0.357, 0, 0.1472], ["Gd", "4i", 0.1757, 0, 0.6532], ["O", "4i", 0.1035, 0, 0.3544], ["O", "8j", 0.1955, 0.3608, 0.2303]], "relaxed_in": "r²SCAN+rVV10", "before_relaxation": {"source": "a calculated one, made by putting other elements into a structure from the Materials Project or the Crystallography Open Database and relaxing it with the learned potential PET-OMat", "space_group": "C2/m", "cell": {"a": 8.046, "b": 13.033, "c": 7.717, "beta": 100.3}, "sites": [["Cs", "4g", 0, 0.2146, 0], ["Cs", "4h", 0, 0.2617, 0.5], ["Cs", "4i", 0.3545, 0, 0.1482], ["Gd", "4i", 0.1755, 0, 0.6514], ["O", "4i", 0.1025, 0, 0.3573], ["O", "8j", 0.1947, 0.3639, 0.2352]]}}, "values": {"formation_energy_eV_per_atom": -2.113, "energy_above_hull_meV_per_atom": 52, "cohesive_energy_eV_per_atom": 4.28, "band_gap_eV": 2.52, "gap_is_direct": false, "least_direct_gap_eV": 2.56, "density_g_per_cm3": 5.41, "volume_Å3_per_atom": 26.49, "magnetic_order": "antiferromagnetic", "kind_of_order_is_decided_in_this_method": true, "net_moment_μB_per_formula_unit": 0.0, "dimensions_of_bonding": 3, "is_polar": false, "nearest_neighbours_Å": {"Gd–O": 2.13, "Cs–O": 2.77}, "neighbours": {"Cs1": "6 O (2 at 2.87, 2 at 3.34 and 2 at 3.71 Å, the nearest two 95° apart)", "Cs2": "6 O (2 at 3.05, 2 at 3.25 and 2 at 3.61 Å)", "Cs3": "5 O (1 at 2.77, 2 at 3.17 and 2 at 3.31 Å) [distorted CsO₅ square pyramid]", "Gd": "4 O (2 at 2.13, 1 at 2.21 and 1 at 2.23 Å) [GdO₄, with angles of 85, 110, 114 and 116°]", "O1": "2 Gd at 2.21 and 2.23 Å (95° apart) and 5 Cs (1 at 2.77, 2 at 3.61 and 2 at 3.71 Å)", "O2": "1 Gd at 2.13 Å and 6 Cs at 2.87 to 3.34 Å"}, "shortest_distances_of_other_pairs_Å": {"Gd–Gd": 3.28, "Cs–Cs": 3.47, "Cs–Gd": 3.68}, "lowest_mixture_of_other_formulas": [{"formula": "CsGdO2", "space_group": "P6_3/mmc", "share_of_atoms": 0.571, "formation_energy_eV_per_atom": -2.892, "structure_is_from": "the Materials Project"}, {"formula": "Cs2O", "space_group": "R-3m", "share_of_atoms": 0.429, "formation_energy_eV_per_atom": -1.195, "structure_is_from": "the Materials Project"}], "energy_above_that_mixture_meV_per_atom": 52}, "notes_on_the_results": {"notes": ["Through its 4 O, Gd shares an edge with 1 Gd. That count leaves out Cs.", "Another structure of this formula, one built by analogy in space group P2_1/c, lies 14 meV per atom below the crystal. That structure has a formation energy of −2.127 eV per atom and 26.3 Å³ per atom, and is listed with 28 atoms in its primitive cell. On its own mesh of k-points, that structure's gap is 2.7 eV in r²SCAN+rVV10 (a full calculation may find another magnetic order, and a gap that differs by about 1 eV).", "The relaxed crystal is itself among the listed phases, one built by analogy.", "The band gap is indirect, from a point near k = (0.4, 0, 0.26) to Γ. The least direct gap lies at Γ. Here k is in the reciprocal axes of the conventional cell."], "on_the_method": {"known_error": "On compounds with a large volume per atom in our tests, it missed measured formation enthalpies by 0.06 eV per atom and volumes by 1.7% on average. Its competing phases and elements may have used any of our builds. Put on one zero, their energies agreed within 0.13 meV per atom in nine of ten, but about one magnetic run in fifty ended in another state."}}, "run_times": {"relaxation_and_ground_state": ["r²SCAN+rVV10 single point (14 atoms, 3×3×3 k-mesh, spin-polarised): 15 s on 4 vCPUs (AMD EPYC).", "r²SCAN+rVV10 single point, 2 runs (14 atoms, 5×5×5 k-mesh, spin-polarised): 26 s each on 16 vCPUs (AMD EPYC).", "r²SCAN+rVV10 relaxation (14 atoms, 3×3×3 k-mesh, spin-polarised, 6 steps): 11 s on 16 vCPUs (AMD EPYC).", "r²SCAN+rVV10 single point, 4 runs (14 atoms, spin-polarised, light settings): from 21 s (24 k-points) to 37 s (3×3×3 k-mesh) on 4 vCPUs (Intel Xeon), summing to 1.7 min.", "r²SCAN+rVV10 single point, 12 runs (spin-polarised, light settings): from 8 s (14 atoms, 36 k-points) to 28 s (28 atoms, 18 k-points) on 16 vCPUs (Intel Xeon), summing to 3.1 min.", "r²SCAN+rVV10 single point with band energies (14 atoms, 5×5×5 k-mesh, bands at 73 k-points, spin-polarised): 5 s on one H100 GPU.", "r²SCAN+rVV10 single point with band energies (14 atoms, 5×5×5 k-mesh, bands at 24 k-points, spin-polarised): 73 s on 4 vCPUs (Intel Xeon 6975P-C).", "Together these used 79 vCPU-minutes and 5 s of an H100."]}}